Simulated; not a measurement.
{"formula": "HfPd8Sn2", "space_group": "C2/m", "property": "electric field gradients and quadrupole couplings", "method": {"name": "r²SCAN", "program": "our DFT code", "known_error": "In our tests on 74 crystals, 83 quadrupole couplings of various elements lay typically 10% from the measured ones, and within 25% four times in five, though small ones can be far off."}, "notes": ["The gradients are for atoms at rest. Vzz is the tensor's principal value of largest size. A coupling is the size of eQVzz/h, for the isotope's tabulated quadrupole moment Q (Stone, IAEA, INDC(NDS)-0833, 2021). A site's number counts its element's sites in the structure's order.", "Spin–orbit coupling is left out, which can move the gradients at and beside Hf and Sn. In our tests it moved some heavy elements' by next to nothing, and Bi's in Bi₂Se₃ by over half."], "caution": "Some of these results are doubtful; see the notes after them.", "structure": {"cell": {"a": 14.455, "b": 4.082, "c": 6.515, "beta": 110.49}, "sites": [["Hf", "2a", 0, 0, 0], ["Pd", "4i", 0.0953, 0, 0.4511], ["Pd", "4i", 0.1754, 0, 0.9216], ["Pd", "4i", 0.3546, 0, 0.7973], ["Pd", "4i", 0.464, 0, 0.2641], ["Sn", "4i", 0.2914, 0, 0.3376]], "relaxed_in": "r²SCAN", "starting_structure": "a calculated one from the Alexandria database"}, "values": {"sites": {"Hf": {"Vzz_1e21_V_per_m2": -6.06, "asymmetry": 0.38, "Vzz_axis": "at 45° to its shortest bond (to Pd)", "isotope": "177Hf", "quadrupole_coupling_size_MHz": 494, "highest_NQR_line_MHz": 104}, "Pd1": {"Vzz_1e21_V_per_m2": 4.77, "asymmetry": 0.29, "isotope": "105Pd", "quadrupole_coupling_size_MHz": 76.2, "highest_NQR_line_MHz": 22.5}, "Pd2": {"Vzz_1e21_V_per_m2": 3.51, "asymmetry": 0.67, "isotope": "105Pd", "quadrupole_coupling_size_MHz": 56.1, "highest_NQR_line_MHz": 15.7}, "Pd3": {"Vzz_1e21_V_per_m2": -8.28, "asymmetry": 0.67, "isotope": "105Pd", "quadrupole_coupling_size_MHz": 132, "highest_NQR_line_MHz": 36.9}, "Pd4": {"Vzz_1e21_V_per_m2": -4.6, "asymmetry": 0.56, "isotope": "105Pd", "quadrupole_coupling_size_MHz": 73.4, "highest_NQR_line_MHz": 20.9}, "Sn": {"Vzz_1e21_V_per_m2": 9.88, "asymmetry": 0.84}}}, "ground_state": {"method": "r²SCAN", "program": "our DFT code", "energy_above_hull_meV_per_atom": 76, "magnetic_order": "none"}, "notes_on_the_results": {"notes": ["The gradient at Pd1, Pd2, Pd3 and Pd4 is what is left of large parts that cancel. In our repeats of gradients over 0.3 × 10²¹ V/m² that passed our other checks, our DFT code's and VASP's sizes differed by over a quarter at 3 of 36 sites of Pd and 12 of 55 of Pt.", "At Pd1, Pd2, Pd3, Pd4 and Sn, a coarser mesh of k-points may change the gradient by up to a quarter, or by 0.04 × 10²¹ V/m² where it is small.", "Where the asymmetry is near 1, Vzz's sign and axis say little."]}, "run_times": {"this_property": ["Our DFT code, r²SCAN single point with electric field gradients, 2 runs (11 atoms): 22 s (512 k-points) and 63 s (1,152 k-points) on 16 vCPUs (Intel Xeon)."]}}